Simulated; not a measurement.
{"formula": "K2CuCdF6", "space_group": "Cmmm", "property": "relaxed structure and formation energy", "method": {"name": "r²SCAN+U (U = 3 eV on Cu)", "program": "dft", "known_error": "On oxides, oxysalts and halides of mono- and divalent Cu in our tests, each left out of the fit of its elements' energies, it missed measured formation enthalpies by 0.02 eV per atom on average. Its competing phases and elements may have used any of our builds. Put on one zero, their energies agreed within 0.13 meV per atom in nine of ten, but about one magnetic run in fifty ended in another state."}, "notes": ["A learned potential took the relaxation's first steps, and DFT finished it. No distortion of lower symmetry was looked for, except any that an order of spins or orbitals brings, so the crystal may be unstable against one.", "The hull is built from a list of measured and predicted phases of these elements, in the same method. Most of those were relaxed by a learned potential and then loosely by DFT, which in a few left the potential's cell as it was.", "The energies of the metals with a U, and of O₂, F₂ and Cl₂, each have a shift that is fitted to measured formation enthalpies.", "A label such as F1 counts that element's sites, in the structure's order.", "The formation energy is relative to bcc K, Cu's fitted energy, hcp Cd and F₂'s fitted energy.", "Our list of phases has no other structure of this formula, so none was compared.", "Its gap is called direct or indirect in the zone of the magnetic cell, which is twice as large as the crystal's primitive cell and folds its bands.", "In our tests on five chlorides and bromides, the gap in r²SCAN with a U was up to 1.5 eV too narrow. We have tested no fluoride, whose gap may be several eV too narrow.", "r²SCAN+U can choose the wrong magnetic order, or give one to a crystal that really has none.", "With a U, an order of the d orbitals can distort a crystal far more than it really does."], "caution": "Some of these results are doubtful; see the notes after them.", "values": {"formation_energy_eV_per_atom": -2.539, "energy_above_hull_meV_per_atom": 29, "band_gap_eV": 2.36, "gap_is_direct": false, "least_direct_gap_eV": 2.45, "density_g_per_cm3": 4.1, "volume_Å3_per_atom": 14.91, "magnetic_order": "antiferromagnetic", "kind_of_order_is_decided_in_this_method": true, "net_moment_μB_per_formula_unit": 0.0, "dimensions_of_bonding": 3, "is_polar": false, "nearest_neighbours_Å": {"Cu–F": 1.89, "Cd–F": 2.16, "K–F": 2.94}, "neighbours": {"K": "12 F (4 at 2.94, 4 at 2.98 and 4 at 3.02 Å) [KF₁₂ cuboctahedron]", "Cu": "6 F (2 at 1.89, 2 at 2.03 and 2 at 2.16 Å) [CuF₆ octahedron, uneven bonds]", "Cd": "6 F (2 at 2.16, 2 at 2.18 and 2 at 2.21 Å) [CdF₆ octahedron]", "F1": "2 Cd at 2.16 Å (180° apart) and 4 K at 2.94 Å", "F2": "2 Cu at 2.16 Å (180° apart) and 4 K at 2.94 Å", "F3 and F4": "1 Cu at 1.89 to 2.03 Å, 1 Cd at 2.18 to 2.21 Å (Cu–F–Cd 180°) and 4 K at 2.98 to 3.02 Å"}, "shortest_distances_of_other_pairs_Å": {"K–Cu": 3.65, "K–Cd": 3.65}, "lowest_mixture_of_other_formulas": [{"formula": "KCdF3", "space_group": "Pnma", "share_of_atoms": 0.5, "formation_energy_eV_per_atom": -2.719, "structure_is_from": "the Materials Project"}, {"formula": "KCuF3", "space_group": "I4/mcm", "share_of_atoms": 0.5, "formation_energy_eV_per_atom": -2.417, "structure_is_from": "the Materials Project"}], "energy_above_that_mixture_meV_per_atom": 29}, "structure": {"cell": {"a": 8.2, "b": 8.418, "c": 4.32}, "sites": [["K", "4e", 0.25, 0.25, 0], ["Cu", "2c", 0.5, 0, 0.5], ["Cd", "2d", 0, 0, 0.5], ["F", "2a", 0, 0, 0], ["F", "2b", 0.5, 0, 0], ["F", "4h", 0.2695, 0, 0.5], ["F", "4j", 0, 0.2585, 0.5]], "relaxed_in": "r²SCAN+U (U = 3 eV on Cu)", "before_relaxation": {"source": "a calculated one, made by putting other elements into a structure from the Materials Project or the Crystallography Open Database and relaxing it with the learned potential PET-OMat", "space_group": "P4/mmm", "cell": {"a": 5.971, "c": 4.391}, "sites": [["K", "2e", 0, 0.5, 0.5], ["Cu", "1a", 0, 0, 0], ["Cd", "1c", 0.5, 0.5, 0], ["F", "1b", 0, 0, 0.5], ["F", "1d", 0.5, 0.5, 0.5], ["F", "4j", 0.2354, 0.2354, 0]]}}, "notes_on_the_results": {"notes": ["The crystal's relaxation began in space group P4/mmm with 10 atoms in the primitive cell, and didn't keep that symmetry.", "Through its 6 F, Cu shares corners with 2 Cu (Cu–F–Cu 180°) and 4 Cd. Through its 6 F, Cd shares corners with 4 Cu and 2 Cd (Cd–F–Cd 180°). That count leaves out K.", "In rougher runs, whose k-points may differ, another magnetic order lies only 1.7 meV per Cu above the one that is given, and has a gap in r²SCAN+U that is about 0.3 eV narrower.", "Occupations of the d shells' natural orbitals, out of 1 for each spin, with U = 3 eV on Cu: Cu, majority 1.00 × 3, 0.99 × 2 and minority 1.00 × 3, 0.99, 0.19.", "The electrons with a U may settle in several states, and this is the lowest that a search found in this cell. The orbitals with a U have less symmetry than the starting structure, and the atoms were free to follow."]}, "run_times": {"relaxation_and_ground_state": ["r²SCAN+U single point, 14 runs: from 4 s (10 atoms, 64 k-points, light settings) to 16 s (10 atoms, 250 k-points, spin-polarised) on 4 vCPUs, summing to 2.0 min.", "r²SCAN+U search for the lowest filling of the orbitals, 3 runs (spin-polarised, light settings): from 4 s to 20 s (both of those: 10 atoms, 16 k-points) on 4 vCPUs (AMD EPYC), summing to 30 s.", "r²SCAN+U relaxation, 2 runs (10 atoms, spin-polarised): 9 s (64 k-points, 5 steps) and 12 s (72 k-points, 7 steps) on 4 vCPUs (AMD EPYC).", "r²SCAN+U relaxation (20 atoms, 5×5×5 k-mesh, spin-polarised, 3 steps): 10 s on 16 vCPUs (AMD EPYC).", "r²SCAN+U single point with band energies, 2 runs (20 atoms, 5×5×5 k-mesh, spin-polarised): 9 s (bands at 18 k-points) and 12 s (bands at 55 k-points) on 16 vCPUs (AMD EPYC).", "Together these used 20 vCPU-minutes."]}}